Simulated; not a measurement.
{"title": "On InF₃(01-12), one In atom takes 3 Me₂amd in exchange for the surface's halide", "sort": "ligand exchange", "process": "A model of a step in thermal atomic layer etching. Materials and reagents are varied systematically, so this pair needn't be a known or workable etch.", "surface": "InF₃(01-12). The reacting atom is one of the top In atoms, chosen for its low coordination. It starts with 6 F as neighbours, of which no F is terminal.", "notation": "Each energy is that of its equation's right side less the left, so it's negative where energy is released. What isn't in square brackets is a gas. Me₂amd is N,N'-dimethylacetamidinate.", "series": [{"series": "On fluorides and fluorinated surfaces, a metal atom takes 3 Me₂amd in exchange for the surface's halide", "what_changes": "the surface", "here": "InF₃(01-12)"}, {"series": "On InF₃(01-12), one In atom takes 3 of an anionic ligand in exchange for the surface's halide", "what_changes": "the ligand", "here": "Me₂amd"}, {"series": "On InF₃(01-12), one In atom takes one Me₂amd after another", "what_changes": "their number", "here": 3}, {"series": "On fluorides and fluorinated surfaces, a metal atom takes as many Me₂amd as its valence", "what_changes": "the surface", "here": "InF₃(01-12)"}], "method": {"slab": "The slab was cut from the crystal, at r²SCAN+rVV10's lattice, as a stoichiometric and nonpolar one whose ending the learned potential PET-MAD chose. Both its sides were relaxed in r²SCAN+rVV10 before its lowest atoms were held. As it relaxed, the face rebuilt itself, so that its top octahedra share edges in pairs, and none has a terminal F. For this record DFT relaxed all but the 24 held atoms of the slab's 96 (In₂₄F₇₂), in a periodic cell of 11.46 by 11.74 Å at 61° (1.17 nm²) that is 30 Å high.", "dft": "Plane-wave PAW DFT in our DFT code, with a cutoff of 570 eV (around which the plane waves fade out), the Γ point alone, Gaussian smearing of 0.02 eV and a dipole correction. Each gas is one molecule in a box, at the same cutoff. Structures were converged on r²SCAN+rVV10's own forces, to 0.03 eV/Å unless a doubt says otherwise, by our optimiser, in which a learned potential only chooses the next point. Each energy is then a single point with a search for lower electronic states, magnetic ones included. The values in HSE06-D3(BJ), rev-vdW-DF2, RPBE and ωB97M-V are such single points on r²SCAN+rVV10's structures, and not those methods' own minima or saddles. RPBE has no dispersion term, so can put a state that dispersion binds, as it does a large adsorbed molecule, far too high.", "search": "Each changed surface was searched with the potential PET-MAD-S 1.6, learned from r²SCAN without spin, with D3(BJ) added, in 480 relaxations from random starts, short hot dynamics, ligands placed anew and hops of anions. Only forms in which every ligand is whole and bonded to the reacting atom, and no other metal atom has moved by over 1.6 Å, were counted. Those counts include a deeper search, from new starts and with more moves of anions, for the surface with 2 Me₂amd on its In atom and 2 F fewer, the surface with 3 Me₂amd on its In atom and 3 F fewer and the surface without its In atom and 3 F. The vacancy was also searched without the limit on moves, which found nothing over 0.1 eV below the given form. More starts were then made from these states' forms and their relatives' (with other ligands, or more or fewer, on this slab or a like one), and most were first relaxed and ranked with a second learned potential. Such a start led DFT to the given form of [the surface without its In atom and 3 F]. This record's counts and times leave out that ranking, and the starts that weren't kept. Molecules' shapes and spins were searched with the learned potential OrbMol-v2. DFT relaxed the lowest one or few of each, and its own lowest is given. A lower form may exist.", "crystal": "The bulk crystal is InF₃ in the space group R-3c, relaxed in r²SCAN+rVV10, with a 5×5×5 mesh of k-points."}, "known_errors": ["This sort missed our check against the temperatures at which chlorosilanes and TiCl₄ begin to etch fluoride powders, which tests only an order. Over 17 cases, the energy of an atom's whole removal from one flat face in r²SCAN+rVV10 put 28 of 38 like pairs (74%) in the measured order, where the mark was 75% and chance gives 50%. Those cases rest on seven slabs, and no other ligand or sort of surface was tested.", "A search with twice the effort and another seed led DFT to a form of one of the changed surfaces over 0.1 eV lower in 11 of 46 repeated cases (by up to 1.33 eV). Those repeats were made without any deeper search. On halides, slabs with 1.5 to 2.1 times the atoms changed 12 cases' energies by 0.076 eV on average (2.1% of their mean size), and by at most 0.22. VASP, on the same structures and where it found the same total moments, changed 26 cases' energies by 0.035 eV on average (1.3% of their mean size), and by at most 0.18. A finer k-mesh changed 24 cases' energies by 0.007 eV on average (0.2% of their mean size), and by at most 0.08.", "With two or more ligands on the atom, one search alone can miss a far lower form. ", "Molecules and crystals passed our check of the changes between like cases, against measured or tabulated enthalpies, which include the vibrations that these energies lack. r²SCAN+rVV10's mean errors, with their shares of the enthalpies' mean size, were 0.17 eV (5%) for 19 sublimations of halides, 0.10 eV (9%) for 13 gaseous dimers and adducts, 0.31 eV (33%) for 9 gas reactions that each exchange two to four F for Cl (half of it from InF₃ alone) and 0.33 eV (35%) for 4 reactions that form gaseous acetylacetonates. In the first two groups its values mostly lie above the enthalpies. On r²SCAN+rVV10's structures the four shares were 4, 8, 50 and 52% in HSE06-D3(BJ); 11, 10, 39 and 46% in rev-vdW-DF2; 43, 42, 41 and 53% in RPBE; 4, 5, 35 and 24% in ωB97M-V.", "Energies are electronic ones, extrapolated to no smearing, with no zero-point, thermal or entropy terms and no spin–orbit coupling. They hold for this slab and coverage, and the slab's size wasn't varied for this case.", "These are differences between minima. No barrier was calculated, nor any decomposition of the ligands, and each gas is the one written molecule, though some would condense or form larger ones."], "doubts": ["Some of these results are doubtful; see the notes after them."], "values": [{"quantity": "energy to take up the last ligand from its acid", "definition": "[the surface with 2 Me₂amd on its In atom and 2 F fewer] + H(Me₂amd) → [the surface with 3 Me₂amd on its In atom and 3 F fewer] + HF", "eV": {"r²SCAN+rVV10": 0.45, "HSE06-D3(BJ)": 0.24, "rev-vdW-DF2": 0.28, "RPBE": 0.95}, "agreement": "The 3 methods with dispersion agree on the sign, and span 0.21 eV, or 47% of r²SCAN+rVV10's value. RPBE, without dispersion, has the same sign as r²SCAN+rVV10."}, {"quantity": "energy for the atom to leave with its ligands", "definition": "[the surface with 3 Me₂amd on its In atom and 3 F fewer] → [the surface without its In atom and 3 F] + In(Me₂amd)₃", "eV": {"r²SCAN+rVV10": 3.61, "HSE06-D3(BJ)": 3.36, "rev-vdW-DF2": 2.96, "RPBE": -0.43, "ωB97M-V": 3.7}, "agreement": "The 4 methods with dispersion agree on the sign, and span 0.74 eV, or 20% of r²SCAN+rVV10's value. RPBE, without dispersion, has the opposite sign to r²SCAN+rVV10."}, {"quantity": "energy for the atom to leave as its plain halide", "definition": "[the starting surface] → [the surface without its In atom and 3 F] + InF₃", "eV": {"r²SCAN+rVV10": 4.86, "HSE06-D3(BJ)": 4.41, "rev-vdW-DF2": 3.85, "RPBE": 2.49, "ωB97M-V": 4.68}, "agreement": "The 4 methods with dispersion agree on the sign, and span 1.01 eV, or 21% of r²SCAN+rVV10's value. RPBE, without dispersion, has the same sign as r²SCAN+rVV10."}, {"quantity": "energy of the whole removal from this site", "definition": "[the starting surface] + 3 H(Me₂amd) → [the surface without its In atom and 3 F] + In(Me₂amd)₃ + 3 HF", "eV": {"r²SCAN+rVV10": 4.25, "HSE06-D3(BJ)": 3.69, "rev-vdW-DF2": 3.36, "RPBE": 2.7, "ωB97M-V": 4.08}, "agreement": "The 4 methods with dispersion agree on the sign, and span 0.89 eV, or 21% of r²SCAN+rVV10's value. RPBE, without dispersion, has the same sign as r²SCAN+rVV10."}, {"quantity": "energy of the whole removal from the bulk crystal", "definition": "[one In atom's share of the bulk crystal] + 3 H(Me₂amd) → In(Me₂amd)₃ + 3 HF", "eV": {"r²SCAN+rVV10": 3.06, "HSE06-D3(BJ)": 2.61, "rev-vdW-DF2": 2.45, "RPBE": 2.15, "ωB97M-V": 2.91}, "agreement": "The 4 methods with dispersion agree on the sign, and span 0.61 eV, or 20% of r²SCAN+rVV10's value. RPBE, without dispersion, has the same sign as r²SCAN+rVV10."}], "notes": ["In the search for the surface with 2 Me₂amd on its In atom and 2 F fewer, the learned potential met a form 1.17 eV below its own lowest, in which a ligand was no longer bonded to the reacting atom, and which DFT didn't calculate. That form was passed over, so the state may be metastable.", "With 2 Me₂amd, 2 of the surface's own F have gone to new sites, and that state's energy includes this, on which the methods can differ much.", "In the search for the surface with 3 Me₂amd on its In atom and 3 F fewer, the learned potential met a form 0.95 eV below its own lowest, in which a ligand broke up or bonded to another atom than a metal's, and which DFT didn't calculate. That form was passed over, so the state may be metastable.", "With 3 Me₂amd, the In atom has moved 2.1 Å from its site, and is already partly removed."], "states": {"about": "All of these are r²SCAN+rVV10's, unless a key names another method. An atom's number is its place in the cell, and a bonded neighbour is any atom within about 1.3 times the sum of the covalent radii. A slab's gap and edges are those of the whole thin slab at its k-points, surface states and underside included, so they aren't the material's own. Where a molecule has no bound empty level, its LUMO is a state of its box. The dipole is the whole cell's, and is positive where its positive end is on top. Numbers differ from state to state. Positions are those of the reacting atom, its ligands and their bonded neighbours, or of the atoms around a vacancy, with the vacuum along +z.", "each": [{"state": "the starting surface", "formula": "In₂₄F₇₂", "bonded_neighbours_Å": {"In22": "F41 2.08, F42 2.08, F74 2.09, F86 2.09, F88 2.10, F91 2.13"}, "bonds_that_tie_it_to_the_surface_Å": {"In22": [2.08, 2.08, 2.09, 2.09, 2.1, 2.13]}, "bader_charges_e": {"In22": 2.23}, "gap_eV": {"r²SCAN+rVV10": 4.75, "HSE06-D3(BJ)": 6.19}, "band_edges_from_the_vacuum_eV": {"r²SCAN+rVV10": {"highest_filled": -9.62, "lowest_empty": -4.87}, "HSE06-D3(BJ)": {"highest_filled": -10.73, "lowest_empty": -4.55}}, "dipole_e_Å": -0.01, "positions_Å": "In22 2.01 -0.08 14.93; F41 0.46 1.10 15.64; F42 1.37 0.62 13.08; F74 3.32 1.38 15.64; F86 3.42 -1.03 13.72; F88 0.45 -1.48 14.90; F91 3.22 -1.28 16.20"}, {"state": "the surface with 2 Me₂amd on its In atom and 2 F fewer", "formula": "In₂₄C₈H₁₈N₄F₇₀", "other_starts_relaxed_by_dft_lie_higher_by_eV": [0.05, 0.15, 0.17, 0.21], "bonded_neighbours_Å": {"In22": "F89 2.11, F41 2.13, F87 2.14, F42 2.18, N114 2.16, N95 2.21"}, "bonds_that_tie_it_to_the_surface_Å": {"In22": [2.11, 2.13, 2.14, 2.18]}, "ligands'_bonds_to_metal_atoms_Å": ["Me₂amd: N95–In22 2.21, N99–In23 2.11", "Me₂amd: N110–In21 2.11, N114–In22 2.16"], "rise_from_its_starting_place_Å": 0.31, "bader_charges_e": {"In22": 2.05, "N95": -1.29, "N99": -1.29, "N110": -1.31, "N114": -1.29, "sum over the ligands": -0.83}, "gap_eV": {"r²SCAN+rVV10": 1.0, "HSE06-D3(BJ)": 1.89}, "dipole_e_Å": 0.33}, {"state": "the surface with 3 Me₂amd on its In atom and 3 F fewer", "formula": "In₂₄C₁₂H₂₇N₆F₆₉", "other_starts_relaxed_by_dft_lie_higher_by_eV": [0.11, 0.34, 0.61], "bonded_neighbours_Å": {"In22": "F73 2.12, F84 2.13, N98 2.16, N109 2.16, N128 2.18"}, "bonds_that_tie_it_to_the_surface_Å": {"In22": [2.12, 2.13]}, "ligands'_bonds_to_metal_atoms_Å": ["Me₂amd: N94–In24 2.17, N98–In22 2.16", "Me₂amd: N109–In22 2.16, N113–In21 2.15", "Me₂amd: N124–In20 2.15, N128–In22 2.18"], "rise_from_its_starting_place_Å": 1.94, "bader_charges_e": {"In22": 1.91, "N94": -1.29, "N98": -1.3, "N109": -1.27, "N113": -1.27, "N124": -1.29, "N128": -1.29, "sum over the ligands": -1.36}, "gap_eV": {"r²SCAN+rVV10": 1.74, "HSE06-D3(BJ)": 2.64}, "band_edges_from_the_vacuum_eV": {"r²SCAN+rVV10": {"highest_filled": -4.73, "lowest_empty": -2.99}, "HSE06-D3(BJ)": {"highest_filled": -5.29, "lowest_empty": -2.65}}, "dipole_e_Å": 1.14, "positions_Å": "In20 4.42 2.37 15.02; In21 -0.08 1.36 14.64; In22 2.77 0.01 16.87; In24 4.63 -2.50 15.04; F73 2.45 1.53 15.42; F84 3.62 -0.68 15.05; N94 4.79 -2.43 17.20; C95 6.08 -2.93 17.69; C96 3.68 -2.72 17.87; C97 3.61 -3.85 18.85; N98 2.58 -1.99 17.65; C99 1.30 -2.47 18.16; H100 6.22 -2.66 18.74; H101 6.21 -4.01 17.58; H102 6.88 -2.45 17.12; H103 4.60 -4.26 19.06; H104 3.14 -3.55 19.79; H105 3.00 -4.64 18.40; H106 1.09 -3.48 17.81; H107 0.51 -1.81 17.79; H108 1.26 -2.47 19.25; N109 1.14 0.82 18.04; C110 1.46 0.52 19.44; C111 0.28 1.84 17.82; C112 -0.15 2.71 18.98; N113 -0.20 2.15 16.64; C114 -1.10 3.31 16.57; H115 2.00 1.33 19.94; H116 0.58 0.27 20.02; H117 2.11 -0.36 19.46; H118 0.35 3.67 18.86; H119 0.11 2.30 19.94; H120 -1.22 2.89 18.95; H121 -2.06 3.11 17.03; H122 -0.64 4.19 17.02; H123 -1.29 3.57 15.53; N124 4.45 2.95 17.08; C125 4.52 4.40 17.28; C126 4.69 2.16 18.11; C127 5.36 2.71 19.34; N128 4.36 0.86 18.09; C129 4.86 0.04 19.19; H130 3.83 4.72 18.07; H131 5.53 4.73 17.50; H132 4.18 4.90 16.38; H133 4.68 2.71 20.19; H134 5.72 3.72 19.18; H135 6.21 2.09 19.61; H136 4.62 0.47 20.17; H137 4.39 -0.94 19.15; H138 5.94 -0.11 19.13"}, {"state": "H(Me₂amd)", "formula": "C₄H₁₀N₂", "other_starts_relaxed_by_dft_lie_higher_by_eV": [0.05], "bonded_neighbours_Å": {"H1": "N2 1.00"}, "bader_charges_e": {"H1": 0.39, "N6": -1.24}}, {"state": "HF", "formula": "HF", "bonded_neighbours_Å": {"H1": "F2 0.92"}, "bader_charges_e": {"H1": 0.72, "F2": -0.72}}, {"state": "the surface without its In atom and 3 F", "formula": "In₂₃F₆₉", "other_starts_relaxed_by_dft_lie_higher_by_eV": [0.22, 0.49, 0.71, 0.75], "bonded_neighbours_Å": {"F41": "In21 2.05, In8 2.10", "In21": "F40 1.93, F34 2.05, F41 2.05, F81 2.09, F69 2.09", "F40": "In21 1.93", "F84": "In9 2.07, In23 2.17", "F72": "In20 2.10, In17 2.14", "In23": "F59 2.07, F75 2.09, F68 2.10, F87 2.10, F74 2.15, F84 2.17", "F87": "In23 2.10, In9 2.14", "In9": "F84 2.07, F77 2.09, F82 2.10, F88 2.10, F43 2.10, F87 2.14"}, "gap_eV": {"r²SCAN+rVV10": 3.93, "HSE06-D3(BJ)": 5.39}, "dipole_e_Å": -0.36, "positions_Å": "In9 -5.19 -0.58 14.92; In21 -0.12 1.24 14.42; In23 -7.16 -3.26 14.96; F40 -0.06 1.31 16.34; F41 1.30 0.51 13.12; F72 3.00 3.24 15.85; F84 -6.94 -1.30 14.07; F87 -6.02 -2.05 16.24"}, {"state": "In(Me₂amd)₃", "formula": "InC₁₂H₂₇N₆", "bonded_neighbours_Å": {"In1": "N2 2.24, N36 2.24, N17 2.24, N32 2.25, N21 2.25, N6 2.25, C34 2.67, C19 2.67, C4 2.67"}, "bader_charges_e": {"In1": 1.83, "N2": -1.3, "N6": -1.31, "N17": -1.3, "N21": -1.31, "N32": -1.3, "N36": -1.3}, "homo_lumo_gap_eV": {"r²SCAN+rVV10": 4.18, "HSE06-D3(BJ)": 4.42}, "positions_Å": "In1 10.24 10.12 10.32; N2 8.41 8.91 9.87; C3 7.55 7.87 10.37; C4 8.27 9.42 8.66; C5 7.16 9.00 7.74; N6 9.20 10.31 8.34; C7 9.19 11.05 7.10; H8 7.87 7.60 11.37; H9 6.50 8.18 10.43; H10 7.59 6.96 9.76; H11 6.19 9.18 8.22; H12 7.19 9.52 6.79; H13 7.22 7.93 7.56; H14 8.27 11.63 6.95; H15 10.02 11.77 7.12; H16 9.34 10.42 6.22; N17 11.24 8.83 11.86; C18 11.27 8.49 13.26; C19 12.09 8.32 10.99; C20 13.11 7.29 11.39; N21 11.96 8.78 9.76; C22 12.73 8.31 8.64; H23 11.07 7.43 13.44; H24 12.22 8.74 13.74; H25 10.49 9.06 13.77; H26 13.75 7.69 12.19; H27 13.74 6.99 10.56; H28 12.61 6.41 11.80; H29 12.38 8.81 7.74; H30 13.80 8.52 8.74; H31 12.62 7.23 8.47; N32 11.27 12.12 10.44; C33 12.45 12.83 10.04; C34 10.36 12.62 11.26; C35 10.40 14.02 11.80; N36 9.40 11.77 11.58; C37 8.27 12.16 12.39; H38 13.07 12.17 9.42; H39 13.07 13.15 10.88; H40 12.23 13.72 9.43; H41 10.48 14.00 12.89; H42 9.46 14.53 11.56; H43 11.23 14.59 11.40; H44 8.57 12.51 13.39; H45 7.66 12.95 11.93; H46 7.62 11.29 12.53"}, {"state": "InF₃", "formula": "InF₃", "bonded_neighbours_Å": {"In1": "F4 1.92, F3 1.92, F2 1.92"}, "bader_charges_e": {"In1": 2.05, "F4": -0.68}}]}, "notes_on_the_results": {"doubts": ["In the surface with 3 Me₂amd on its In atom and 3 F fewer the ligands come within 2.4 Å of their periodic images, so its energy is that of a crowded layer."]}, "run_times": ["r²SCAN+rVV10 relaxation in our DFT code, with the learned potential PET-MAD choosing the steps, 20 runs (92 to 138 atoms): 27 to 231 s each on 16 vCPUs (AMD EPYC, AMD EPYC 9755, Intel Xeon).", "r²SCAN+rVV10 single point in our DFT code, with a search for lower electronic states, 20 runs (92 to 138 atoms): 34 to 298 s each on 16 vCPUs (AMD EPYC, AMD EPYC 9755, Intel Xeon).", "search for low forms with the learned potential PET-MAD and D3(BJ), 9 runs (92 to 138 atoms): 1,569 to 4,510 s each on 16 vCPUs (AMD EPYC).", "search for low forms with the learned potential PET-MAD and D3(BJ) (96 atoms): 1,426 s on 32 vCPUs (AMD EPYC).", "rev-vdW-DF2 single point in our DFT code, with a search for lower electronic states, 5 runs (92 to 138 atoms): 29 to 217 s each on 16 vCPUs (AMD EPYC, AMD EPYC 9755, Intel Xeon).", "RPBE single point in our DFT code, with a search for lower electronic states, 5 runs (92 to 138 atoms): 19 to 108 s each on 16 vCPUs (AMD EPYC, AMD EPYC 9755, Intel Xeon).", "HSE06-D3(BJ) single point in our DFT code, with a search for lower electronic states, 2 runs (92 to 96 atoms): 15 s each on one H200.", "ωB97M-V single point in our DFT code, with a search for lower electronic states, 2 runs (92 to 96 atoms): 20 to 52 s each on one H200.", "HSE06-D3(BJ) single point in our DFT code, with a search for lower electronic states, 3 runs (92 to 138 atoms): 12 to 15 s each on one H100.", "ωB97M-V single point in our DFT code, with a search for lower electronic states, 2 runs (92 to 138 atoms): 25 to 39 s each on one H100.", "search for a molecule's low forms with the learned potential OrbMol-v2, 4 runs (2 to 46 atoms): 16 to 357 s each on 8 vCPUs (AMD EPYC).", "r²SCAN+rVV10 relaxation of a molecule in our DFT code, with the learned potential OrbMol-v2 choosing the steps, 5 runs (2 to 46 atoms): 12 to 99 s each on 16 vCPUs (AMD EPYC).", "r²SCAN+rVV10 single point of a molecule in our DFT code, with a search for lower electronic states, 4 runs (2 to 16 atoms): 32 to 47 s each on 8 vCPUs (AMD EPYC).", "rev-vdW-DF2 single point of a molecule in our DFT code, with a search for lower electronic states, 3 runs (2 to 16 atoms): 18 to 47 s each on 8 vCPUs (AMD EPYC).", "RPBE single point of a molecule in our DFT code, with a search for lower electronic states, 3 runs (2 to 16 atoms): 9 to 29 s each on 8 vCPUs (AMD EPYC).", "HSE06-D3(BJ) single point of a molecule in our DFT code, with a search for lower electronic states, 2 runs (16 to 46 atoms): 27 to 402 s each on 16 vCPUs (AMD EPYC, Intel Xeon).", "ωB97M-V single point of a molecule in our DFT code, with a search for lower electronic states (16 atoms): 129 s on 16 vCPUs (AMD EPYC).", "HSE06-D3(BJ) single point of a molecule in our DFT code, with a search for lower electronic states, 2 runs (2 to 4 atoms): 19 to 23 s each on 8 vCPUs (AMD EPYC).", "ωB97M-V single point of a molecule in our DFT code, with a search for lower electronic states, 2 runs (2 to 4 atoms): 58 to 66 s each on 8 vCPUs (AMD EPYC).", "r²SCAN+rVV10 single point of a molecule in our DFT code, with a search for lower electronic states (46 atoms): 94 s on 16 vCPUs (AMD EPYC).", "rev-vdW-DF2 single point of a molecule in our DFT code, with a search for lower electronic states (46 atoms): 49 s on 16 vCPUs (AMD EPYC).", "RPBE single point of a molecule in our DFT code, with a search for lower electronic states (46 atoms): 24 s on 16 vCPUs (AMD EPYC).", "a run of our DFT code that needed more memory (46 atoms): 141 s on 16 vCPUs (AMD EPYC).", "ωB97M-V single point of a molecule in our DFT code, with a search for lower electronic states (46 atoms): 535 s on 32 vCPUs (AMD EPYC 9755).", "r²SCAN+rVV10 single point of the bulk crystal in our DFT code, with a search for lower electronic states (8 atoms): 4 s on 16 vCPUs (AMD EPYC).", "rev-vdW-DF2 single point of the bulk crystal in our DFT code, with a search for lower electronic states (8 atoms): 5 s on 16 vCPUs (AMD EPYC).", "RPBE single point of the bulk crystal in our DFT code, with a search for lower electronic states (8 atoms): 4 s on 16 vCPUs (AMD EPYC).", "HSE06-D3(BJ) single point of the bulk crystal in our DFT code, with a search for lower electronic states (8 atoms): 83 s on 16 vCPUs (AMD EPYC).", "ωB97M-V single point of the bulk crystal in our DFT code, with a search for lower electronic states (8 atoms): 22 s on one H200."]}